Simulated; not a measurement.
{"formula": "Ag2CuFeO4", "space_group": "P2/m", "property": "band gap and magnetic moments under pressure", "method": {"name": "r²SCAN+U (U = 2.5 eV on Fe), from cells of slightly less and more volume with the shape and atoms relaxed, at 0 K", "program": "dft", "known_error": "In our tests of r²SCAN on nine mostly stiff crystals without moments, the gap's dE/d ln V was on average 1.0 eV from the measured one and its dE/dP 7 meV per GPa, though a soft crystal's error per GPa can be many times that, and those tests say nothing of a magnet's slopes."}, "notes": ["The remaining notes are on the crystal's structure and ground state.", "r²SCAN binds monovalent Cu in oxides too weakly against divalent Cu and the metal, by about 0.1 eV for each Cu atom in our test against measurement. So it makes Cu₂O unstable against CuO and Cu, though the real one is stable.", "r²SCAN+U can choose the wrong magnetic order, or give one to a crystal that really has none."], "caution": "Some of these results are doubtful; see the notes after them.", "values": {"gap_slope_with_pressure_meV_per_GPa": -4.8, "gap_slope_with_log_volume_eV": 0.69, "least_direct_gap_slope_with_log_volume_eV": 0.54, "log_moment_slope_with_log_volume": 0.08, "hydrostatic_bulk_modulus_GPa": 143}, "structure": {"cell": {"a": 5.185, "b": 3.009, "c": 6.427, "beta": 105.42}, "sites": [["Ag", "1a", 0, 0, 0], ["Ag", "1e", 0.5, 0.5, 0], ["Cu", "1f", 0, 0.5, 0.5], ["Fe", "1g", 0.5, 0, 0.5], ["O", "2m", 0.1076, 0, 0.335], ["O", "2n", 0.3858, 0.5, 0.6654]], "relaxed_in": "r²SCAN+U (U = 2.5 eV on Fe)", "starting_structure": "a calculated one, made by putting other elements into a structure from the Materials Project or the Crystallography Open Database and relaxing it with the learned potential PET-OMat"}, "ground_state": {"method": "r²SCAN+U", "program": "dft", "energy_above_hull_meV_per_atom": 8, "band_gap_eV": 0.42, "magnetic_order": "antiferromagnetic"}, "notes_on_the_results": {"notes": ["With 2% less and more volume (steps of 0.02 in ln V), and the shape and atoms relaxed, in the same magnetic order, the pressure changes by +2.98 and −2.72 GPa, which is a bulk modulus of 143 GPa. Each 1% of volume changes a by 0.43%, b by 0.42% and c by 0.17%, and the angles too.", "The r²SCAN+U gap changes by −15 meV when squeezed and by +13 meV when stretched, so dE/d ln V is 0.69 eV and dE/dP is −4.8 meV per GPa.", "The least direct gap changes by −11 meV when squeezed and by +10 meV when stretched, so its dE/d ln V is 0.54 eV and its dE/dP is −3.8 meV per GPa.", "The integral of the spin density's size, which is 0.81 μB per atom, changes by −0.16% when squeezed and by +0.15% when stretched, so d ln m/d ln V is 0.08.", "A slope of under 1 eV in the volume is within the method's error, so even its sign is unsure.", "The remaining notes are on the crystal's structure and ground state.", "In its magnetic order, a distortion shifts atoms by up to 0.01 Å, which is averaged out in the structure that is given.", "The crystal has moments on Cu, which has no U, and in our tests on such compounds the gap in r²SCAN+U was typically a third of HSE06's."]}, "run_times": {"this_property": ["r²SCAN+U relaxation in a fixed cell, 9 runs (32 atoms, 108 k-points, spin-polarised): from 89 s (1 step) to 3.2 min (4 steps) on 16 vCPUs (AMD EPYC), summing to 22 min.", "r²SCAN+U single point with band energies, 3 runs (32 atoms, 108 k-points, bands at 64 k-points, spin-polarised): 81 to 90 s each on 16 vCPUs (AMD EPYC), summing to 4.3 min.", "Together these used 7.1 vCPU-hours."]}}